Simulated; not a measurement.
{"formula": "BaCa2ZnO4", "space_group": "Cmcm", "property": "band gap under pressure", "method": {"name": "r²SCAN, from cells of slightly less and more volume with the shape and atoms relaxed, at 0 K", "program": "dft", "known_error": "In our tests of r²SCAN on nine mostly stiff crystals without moments, the gap's dE/d ln V was on average 1.0 eV from the measured one and its dE/dP 7 meV per GPa, though a soft crystal's error per GPa can be many times that."}, "notes": ["The remaining notes are on the crystal's structure and ground state.", "The gap in r²SCAN is typically 20 to 30% too narrow, by our tests."], "caution": "Some of these results are doubtful; see the notes after them.", "values": {"gap_slope_with_pressure_meV_per_GPa": 7.5, "gap_slope_with_log_volume_eV": -0.78, "least_direct_gap_slope_with_log_volume_eV": null, "hydrostatic_bulk_modulus_GPa": 104}, "structure": {"cell": {"a": 3.454, "b": 11.726, "c": 11.747}, "sites": [["Ba", "4c", 0, 0.1065, 0.25], ["Ca", "8f", 0, 0.3695, 0.0438], ["Zn", "4c", 0, 0.8372, 0.25], ["O", "4a", 0, 0, 0], ["O", "4c", 0, 0.4251, 0.25], ["O", "8f", 0, 0.2607, 0.6177]], "relaxed_in": "r²SCAN", "starting_structure": "a calculated one from the Alexandria database"}, "ground_state": {"method": "r²SCAN", "program": "dft", "energy_above_hull_meV_per_atom": 24, "band_gap_eV": 3.73, "magnetic_order": "none"}, "notes_on_the_results": {"notes": ["With 2% less and more volume (steps of 0.02 in ln V), and the shape and atoms relaxed, the pressure changes by +2.17 and −1.99 GPa, which is a bulk modulus of 104 GPa. Each 1% of volume changes a by 0.31%, b by 0.30% and c by 0.39%.", "The r²SCAN gap changes by +15 meV when squeezed and by −17 meV when stretched, so dE/d ln V is −0.78 eV and dE/dP is 7.5 meV per GPa.", "The least direct gap changes by +28 meV when squeezed and by −87 meV when stretched. Those make no single slope. The squeezed side alone gives a dE/d ln V of −1.39 eV and the stretched side −4.37, and neither counts as a result.", "A slope of under 1 eV in the volume is within the method's error, so even its sign is unsure."]}, "run_times": {"this_property": ["r²SCAN relaxation in a fixed cell, 6 runs (16 atoms, 192 k-points): from 11 s (1 step) to 24 s (4 steps) on 16 vCPUs (AMD EPYC), summing to 94 s.", "r²SCAN single point with band energies, 3 runs (16 atoms, 48 k-points, bands at 31 k-points): 16 to 20 s each on 4 vCPUs (AMD EPYC), summing to 53 s.", "Together these used 29 vCPU-minutes."]}}